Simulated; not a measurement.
{"series": "Si on Cd's site in different crystals", "what_changes": "the host, in order of its band gap", "about": "These values are gathered from the members' own records, and the series may have further members that aren't given here. A pair of members is compared in the methods that have both. The methods disagree on it if two put it in opposite orders, each by more than any stated margin, and it's otherwise too close to tell if one is within that margin. Signs are counted likewise. A percentage is null where the mean size is within the margin. Agreement between methods doesn't show that they're right.", "quantities": [{"quantity": "the donor level, at which it stops being positive, in eV below the conduction-band bottom", "methods_and_checks": ["Each member is one guest atom in a supercell at one k-point, corrected for the cell's size, and usually by a larger cell in r²SCAN, which in narrow gaps has four. With VASP its structures were searched for in PBEsol and relaxed in r²SCAN, with rVV10 where that is named. The hybrids HSE06 and DD-RSH-CAM, in our DFT code, start mainly from those and from each other's, and r²SCAN's levels are set against HSE06's band edges, so the three aren't independent. Spin–orbit coupling is left out. Where an element has several sites, members may be on different ones. A value that isn't settled is left out, and the members' own records have further doubts. On 104 measured levels r²SCAN was 14% of the gap off on average, which passed our mark. It missed on 3d metals on a site and in Ge. On 105 measured levels HSE06 was 13% of the gap off on average, which passed our mark. It missed on 3d metals on a site, on interstitials and in Ge. On 98 measured levels DD-RSH-CAM was 16% of the gap off on average, which passed our mark. It missed on 3d metals on a site, on interstitials, in Ge, on single acceptors, on interstitial hydrogen and on 3d metals. The tests of the method as it's run here weren't blind: the calculation, and our rules for which values count, were refined after results on those cases had been seen, though nothing was fitted to them. In earlier blind tests against measurement, all three passed our mark on hydrogen and missed it on single donors, and r²SCAN passed it on 3d metals and missed it on single acceptors. A level in the gap is never negative, so the tally of signs says nothing here."], "members": [{"member": "CdSe (P6_3mc)", "note": "It is (+2/0) in DD-RSH-CAM. None is counted, though there may be one, in r²SCAN+rVV10. It isn't settled in HSE06.", "DD-RSH-CAM": 0.09}, {"member": "CdTe (F-43m)", "r²SCAN+rVV10": 0.44, "HSE06": 0.44, "DD-RSH-CAM": 0.64}, {"member": "CdS (F-43m)", "note": "None is counted, though there may be one, in r²SCAN. It isn't settled in HSE06 and DD-RSH-CAM."}, {"member": "CdS (P6_3mc)", "note": "It is (+2/0) in DD-RSH-CAM. A hydrogen-like model gives it in r²SCAN+rVV10 and HSE06.", "r²SCAN+rVV10": 0.03, "HSE06": 0.03, "DD-RSH-CAM": 0.14}, {"member": "Mg3CdTe4 (P-43m)", "r²SCAN+rVV10": 1.28, "HSE06": 1.31, "DD-RSH-CAM": 1.59}], "agreement": {"margin": 0.05, "all methods": {"on_each_member's_sign": {"agree": 2, "disagree": 0, "too_close_to_tell": 1}, "on_each_pair's_order": {"agree": 3, "disagree": 0}}, "r²SCAN+rVV10 against DD-RSH-CAM": {"on_each_member's_sign": {"agree": 2, "disagree": 0, "too_close_to_tell": 1}, "on_each_pair's_order": {"agree": 3, "disagree": 0}, "mean_difference": -0.207, "mean_absolute_difference_as_percent_of_the_mean_size": 26.2, "mean_absolute_difference_in_changes_between_members_as_percent_of_their_mean_size": 13.8}, "HSE06 against DD-RSH-CAM": {"on_each_member's_sign": {"agree": 2, "disagree": 0, "too_close_to_tell": 1}, "on_each_pair's_order": {"agree": 3, "disagree": 0}, "mean_difference": -0.197, "mean_absolute_difference_as_percent_of_the_mean_size": 24.9, "mean_absolute_difference_in_changes_between_members_as_percent_of_their_mean_size": 11.7}}}, {"quantity": "formation energy from the elements at 0 K, with the Fermi level in mid-gap, in eV", "methods_and_checks": ["The guest comes from its element at 0 K, and any atom that it replaces returns to its own, so no compound limits their chemical potentials. The Fermi level is in the middle of HSE06's gap, and each method has its own lowest charge there. The elements have r²SCAN's structures and magnetic orders in each method, but for weak moments and moves worth under 0.05 eV, and any change that r²SCAN found in a larger supercell is added in each. Unless it's noted otherwise, the r²SCAN and rev-vdW-DF2 values are VASP's, shifted by our DFT code's difference from it on single points in r²SCAN. The HSE06 value comes from the same code and supercells as its levels, with no dispersion forces. The rev-vdW-DF2 value comes from single points in VASP on r²SCAN's structures and spins, at each charge within 0.5 eV of the lowest in r²SCAN. HSE06's and rev-vdW-DF2's formation energies haven't been checked against measurements."], "members": [{"member": "CdSe (P6_3mc)", "r²SCAN+rVV10": 1.09, "rev-vdW-DF2": 0.78}, {"member": "CdTe (F-43m)", "r²SCAN+rVV10": 2.22, "HSE06": 2.21, "rev-vdW-DF2": 1.91}, {"member": "CdS (F-43m)", "r²SCAN": 0.39, "rev-vdW-DF2": 0.23}, {"member": "CdS (P6_3mc)", "r²SCAN+rVV10": 0.53, "HSE06": 0.38, "rev-vdW-DF2": 0.33}, {"member": "Mg3CdTe4 (P-43m)", "note": "The charge in mid-gap is +1 in r²SCAN+rVV10, +1 in HSE06, 0 in rev-vdW-DF2.", "r²SCAN+rVV10": 2.57, "HSE06": 2.67, "rev-vdW-DF2": 2.19}], "agreement": {"margin": 0.1, "all methods": {"on_each_member's_sign": {"agree": 5, "disagree": 0}, "on_each_pair's_order": {"agree": 6, "disagree": 0}}, "r²SCAN+rVV10 against rev-vdW-DF2": {"on_each_member's_sign": {"agree": 4, "disagree": 0}, "on_each_pair's_order": {"agree": 6, "disagree": 0}, "mean_difference": 0.3, "mean_absolute_difference_as_percent_of_the_mean_size": 23.0, "mean_absolute_difference_in_changes_between_members_as_percent_of_their_mean_size": 8.0}, "HSE06 against rev-vdW-DF2": {"on_each_member's_sign": {"agree": 3, "disagree": 0}, "on_each_pair's_order": {"agree": 3, "disagree": 0}, "mean_difference": 0.277, "mean_absolute_difference_as_percent_of_the_mean_size": 18.7, "mean_absolute_difference_in_changes_between_members_as_percent_of_their_mean_size": 23.1}}}]}